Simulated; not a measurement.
{"formula": "Ba8Ni6N7", "space_group": "C2/c", "property": "surface energy and band edges", "of": {"face": "(1 1 -1)", "termination": "Ni (out of BaNi), with half a plane of Ba at 0.23 Å, Ba (out of BaNi) at 0.40 Å and N at 1.22 Å beneath it as cut"}, "method": {"name": "r²SCAN on a slab", "program": "dft", "known_error": "Magnets with a gap are untested, and on ten faces of other crystals ionisation energies were on average 0.8 eV too low in r²SCAN and 0.4 eV off in HSE06, and up to 1.7 and 1.1 too low."}, "notes": ["The slab was started in the crystal's magnetic order, and no other was tried at the face.", "The band edges given are the crystal's own.", "The surface stress is rough: in our test on one face of a metal, it went from 0.8 to 1.9 N/m with the mesh and the thickness.", "The moments are sizes, for each element's outermost atoms, however deep those lie. Each is within a sphere whose radius is about 0.4 of its atom's shortest bond, so a change in that bond at the face changes the value by that alone.", "The cut isn't flat, but goes round some atoms.", "The slab's atoms weren't shaken in DFT, so any distortion that orders the orbitals at the face may have been missed. In our tests with a U on six faces whose ions have a choice of orbitals, shaking lowered two surface energies, by 12 and 23%.", "The slab is bare and stoichiometric. A learned potential (PET-OMat) chose its cut and starting positions, from which r²SCAN relaxed it, with its middle held. A reconstruction may have been missed.", "The remaining notes are on the crystal's structure and ground state.", "r²SCAN can choose the wrong magnetic order, or give one to a crystal that really has none."], "caution": "Some of these results are doubtful; see the notes after them.", "structure": {"cell": {"a": 9.517, "b": 16.61, "c": 12.004, "beta": 107.03}, "sites": [["Ba", "4e", 0, 0.2473, 0.25], ["Ba", "4e", 0, 0.9177, 0.25], ["Ba", "8f", 0.0651, 0.298, 0.6033], ["Ba", "8f", 0.0855, 0.4678, 0.1429], ["Ba", "8f", 0.207, 0.0896, 0.1001], ["Ni", "8f", 0.1391, 0.0793, 0.3858], ["Ni", "8f", 0.2475, 0.119, 0.6013], ["Ni", "8f", 0.2479, 0.2085, 0.8669], ["N", "4c", 0.25, 0.25, 0], ["N", "4e", 0, 0.0851, 0.25], ["N", "4e", 0, 0.5922, 0.25], ["N", "8f", 0.1946, 0.4418, 0.5001], ["N", "8f", 0.238, 0.1691, 0.7286]], "relaxed_in": "r²SCAN", "starting_structure": "a calculated one from the Materials Project", "slab": {"atoms": 126, "thickness_A": 22.6, "surface_cell": {"a": 9.57, "b": 12.95, "gamma": 103.3}}}, "values": {"surface_energy_J_per_m2": 0.78, "ionisation_energy_eV": 2.32, "electron_affinity_eV": 2.18, "work_function_eV": 2.27, "gap_at_face_eV": 0.0, "tensile_surface_stress_averaged_over_directions_N_per_m": 0.6, "outer_atoms_move_out_from_slab_middle_A": {"Ni": -0.42}, "moment_within_spheres_of_topmost_atoms_μB": {"Ni": 0.08}, "their_moment_within_spheres_in_the_crystal_μB": {"Ni": 0.56}}, "ground_state": {"method": "r²SCAN", "program": "dft", "energy_above_hull_meV_per_atom": 4, "magnetic_order": "ferrimagnetic"}, "notes_on_the_results": {"notes": ["Relaxing moves Ba atoms by up to 1.2 Å, so the values are of a face that has rearranged, and may no longer end as it was cut.", "The slab has no gap. That may be because its faces have states of their own, but also because its d or f electrons have filled other orbitals than in the crystal, so all its values are doubtful.", "A calculation of the band edges in HSE06 failed.", "The cut breaks 8.3 Ba–N (2.69 to 3.12 Å), 1.7 Ni–N (1.78 to 1.79 Å) and 1.7 Ni–Ni (2.57 to 2.58 Å) bonds per nm², for the two new faces together.", "Another cut of this face gives 0.73 J/m².", "The remaining notes are on the crystal's structure and ground state.", "In its magnetic order, a distortion shifts atoms by up to 0.02 Å, which is averaged out in the structure that is given.", "Calculated moments can open a gap as narrow as this crystal's in one that is really a metal, as r²SCAN's do in TaSe₂, though a real gap may also be wider."]}, "run_times": {"this_property": ["The learned potential PET-OMat, first guess at the structure, which DFT may not use (42 atoms): 14 s on 4 vCPUs (AMD EPYC).", "The learned potential PET-OMat, screening and relaxations of candidate slabs, 4 runs: from 1.8 min (at most 96 atoms, 1 face) to 11 min (at most 188 atoms, 7 faces) on 16 vCPUs, summing to 23 min.", "r²SCAN relaxation in a fixed cell, 10 runs (spin-polarised, cell with vacuum): from 6.6 min (84 atoms, 6 k-points, 5 steps) to 44 min (84 atoms, 6 k-points, 16 steps) on 16 vCPUs, summing to 2.8 h.", "r²SCAN relaxation in a fixed cell, 4 runs (126 atoms, 12 k-points, spin-polarised, cell with vacuum): from 5.6 min (4 steps) to 30 min (7 steps) on 32 vCPUs, summing to 84 min.", "r²SCAN single point, 18 runs (spin-polarised): from 2.6 min (42 atoms, 45 k-points) to 35 min (126 atoms, 9 k-points, cell with vacuum) on 16 vCPUs, summing to 3.4 h.", "r²SCAN single point, 5 runs (126 atoms, 30 k-points, spin-polarised, cell with vacuum): 24 to 47 min each on 32 vCPUs (Intel Xeon), summing to 3.1 h.", "r²SCAN single point with band energies (126 atoms, 30 k-points, bands at 14 k-points, spin-polarised, cell with vacuum): 26 min on 32 vCPUs (Intel Xeon).", "r²SCAN single point with band energies, 3 runs (spin-polarised): from 54 s (42 atoms, 12 k-points, bands at 1 k-point) to 29 min (126 atoms, 9 k-points, bands at 14 k-points, cell with vacuum) on 16 vCPUs, summing to 32 min.", "HSE06 single point with band energies, 2 runs (42 atoms, 8 k-points, bands at 6 k-points, spin-polarised): 4.5 to 6.3 min each on 32 vCPUs (Intel Xeon).", "PBEsol+U single point, 4 runs (42 atoms, 3 k-points, spin-polarised): 34 to 53 s each on 4 vCPUs (AMD EPYC), summing to 3.0 min.", "PBEsol+U search for the lowest filling of the orbitals (42 atoms, 3 k-points, spin-polarised, light settings): 3.9 min on 4 vCPUs (AMD EPYC).", "HSE06 single point with band energies (42 atoms, 8 k-points, bands at 5 k-points, spin-polarised): 6.3 min on 32 vCPUs (AMD EPYC).", "HSE06 single point, 4 runs (84 atoms, spin-polarised, cell with vacuum): from 32 min to 1.7 h (both of those: 6 k-points) on 32 vCPUs (Intel Xeon), summing to 3.5 h.", "HSE06 single point, with its SCF unconverged (84 atoms, 6 k-points, spin-polarised, cell with vacuum): 52 min on 32 vCPUs (Intel Xeon).", "HSE06 single point, out of memory (84 atoms, 6 k-points, spin-polarised, cell with vacuum): 86 s on 16 vCPUs (AMD EPYC).", "Together these used 421 vCPU-hours.", "These runs were for 5 cuts of its faces together."]}}